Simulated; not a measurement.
{"formula": "WMn3B4", "space_group": "Pm", "property": "electric field gradients and quadrupole couplings", "method": {"name": "r²SCAN", "program": "dft", "known_error": "In our tests on 74 crystals, none a known magnet or with a U, 83 quadrupole couplings lay typically 10% from the measured ones, but small ones can be far off, and in four salts with nearly degenerate d orbitals Fe's Mössbauer splittings were mostly 1.6 to 3 times too large."}, "notes": ["The gradients are for atoms at rest. Vzz is the tensor's principal value of largest size. A coupling is the size of eQVzz/h, for the isotope's tabulated quadrupole moment Q (Stone, IAEA, INDC(NDS)-0833, 2021). A site's number counts its element's sites in the structure's order.", "Spin–orbit coupling is left out, which can move the gradients at and beside W. In our tests it moved some heavy elements' by next to nothing, and Bi's in Bi₂Se₃ by over half.", "We haven't compared a gradient at W with measurement, so the known error doesn't cover it.", "The gradients are those of the magnetic state, whose order, uneven filling of the orbitals or slight distortion can give a site a gradient or an asymmetry that the structure's symmetry forbids. Where it makes a site's atoms differ, the largest is given. An NQR line leaves out the hyperfine field of that order, which would split it.", "The remaining notes are on the crystal's structure and ground state.", "r²SCAN can give a metal moments that are too large, or that the real one lacks, and can choose the wrong order."], "caution": "Some of these results are doubtful; see the notes after them.", "structure": {"cell": {"a": 4.282, "b": 2.997, "c": 5.645, "beta": 90.34}, "sites": [["W", "1a", 0, 0, 0], ["Mn", "1a", 0.2521, 0, 0.4985], ["Mn", "1b", 0.4949, 0.5, 0.1523], ["Mn", "1b", 0.7514, 0.5, 0.6476], ["B", "1a", 0.4946, 0, 0.852], ["B", "1a", 0.7574, 0, 0.3655], ["B", "1b", 0.2789, 0.5, 0.7826], ["B", "1b", 0.9787, 0.5, 0.3024]], "relaxed_in": "r²SCAN", "starting_structure": "a calculated one from the Materials Project"}, "values": {"sites": {"W": {"Vzz_1e21_V_per_m2": -8.33, "asymmetry": 0.58}, "Mn1": {"Vzz_1e21_V_per_m2": 0.93, "asymmetry": 0.55, "isotope": "55Mn", "quadrupole_coupling_size_MHz": 7.41, "highest_NQR_line_MHz": 2.11}, "Mn2": {"Vzz_1e21_V_per_m2": 1.48, "asymmetry": 0.05, "isotope": "55Mn", "quadrupole_coupling_size_MHz": 11.8, "highest_NQR_line_MHz": 3.54}, "Mn3": {"Vzz_1e21_V_per_m2": 1.72, "asymmetry": 0.82, "isotope": "55Mn", "quadrupole_coupling_size_MHz": 13.7, "highest_NQR_line_MHz": 3.75}, "B1": {"Vzz_1e21_V_per_m2": -0.46, "asymmetry": 0.35, "Vzz_axis": "at 63° to its shortest bond (to B)", "isotope": "11B", "quadrupole_coupling_size_MHz": 0.455, "highest_NQR_line_MHz": 0.232}, "B2": {"Vzz_1e21_V_per_m2": -0.23, "asymmetry": 0.49, "Vzz_axis": "at 73° to its shortest bond (to B)", "isotope": "11B", "quadrupole_coupling_size_MHz": 0.222, "highest_NQR_line_MHz": 0.115}, "B3": {"Vzz_1e21_V_per_m2": 0.49, "asymmetry": 0.36, "Vzz_axis": "at 59° to its shortest bond (to B)", "isotope": "11B", "quadrupole_coupling_size_MHz": 0.484, "highest_NQR_line_MHz": 0.247}, "B4": {"Vzz_1e21_V_per_m2": 0.3, "asymmetry": 0.2, "Vzz_axis": "at 57° to its shortest bond (to B)", "isotope": "11B", "quadrupole_coupling_size_MHz": 0.299, "highest_NQR_line_MHz": 0.15}}}, "ground_state": {"method": "r²SCAN", "program": "dft", "energy_above_hull_meV_per_atom": 16, "magnetic_order": "ferromagnetic"}, "notes_on_the_results": {"notes": ["By Löwdin's projections, B1's p orbital along the axis of Vzz holds 0.99 electrons, and the two across it 0.90 each on average; B3's p orbital along the axis of Vzz holds 0.91 electrons, and the two across it 0.93 each on average; B4's p orbital along the axis of Vzz holds 0.94 electrons, and the two across it 0.92 each on average. These counts move charge from anions to cations, so they compare only between sites with like neighbours, and to about 0.03 electron. In our tests an imbalance of under 0.2 electron followed the gradient poorly.", "At W, Mn1, Mn2 and Mn3, a coarser mesh of k-points may change the gradient by up to a quarter, or by 0.04 × 10²¹ V/m² where it is small.", "Where the asymmetry is near 1, Vzz's sign and axis say little."]}, "run_times": {"this_property": ["r²SCAN single point with electric field gradients, 2 runs (8 atoms, spin-polarised): 72 s (2,400 k-points) and 2.8 min (5,320 k-points) on 16 vCPUs (AMD EPYC).", "r²SCAN single point (8 atoms, 1,152 k-points, spin-polarised): 54 s on 16 vCPUs (AMD EPYC).", "Together these used 79 vCPU-minutes."]}}